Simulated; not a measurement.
{"title": "Sb dissolved in TiSi", "series": ["Guests in TiSi, between the sites", "Guests in TiSi, on the Si site", "Guests in TiSi, on the Ti site", "Sb in silicides, between the sites", "Sb in silicides, on a metal's site", "Sb in silicides, on a non-metal's site"], "method": "Plane-wave PAW DFT in our DFT code, in a neutral periodic cell of the ideal crystal, of fixed size, at 0 K, with no zero-point energy or spin–orbit coupling. The learned potential PET-MAD-S 1.6 proposed starting structures, and gives none of the values. r²SCAN relaxed them with quicker settings: a 2×2×2 k-mesh, a smearing of 0.2 eV, coarser grids, larger cores for a host's late metals, and plane waves that fade out around 390 eV. r²SCAN's energies are single points at those structures, on a 6×6×5 mesh (interpolated from a coarser one) with that cutoff at 390 eV and a search for lower electronic and magnetic states, and are extrapolated from a smearing of 0.1 eV to none. PBEsol, RPBE and optB86b-vdW gave single points on the coarse mesh, with spin only where r²SCAN has moments and with those structures stretched to each one's own lattice, and take r²SCAN's correction for the mesh.", "definitions": "A solution energy is that of putting one guest atom in the crystal, and is positive where that costs energy. The guest comes from rhombohedral Sb. A removed host atom goes to a reservoir at either of two limits. Each is where the host meets that pure element (hexagonal close-packed Ti; diamond-cubic Si) or, if that comes first, where the other element's vacancies cost nothing. Each method has its own limits, which are named as in r²SCAN. These are outer bounds, which ignore antisites, the host's other compounds and any that the guest would form. A relaxation volume is by how much the defect would swell the crystal at a fixed shape (which the bulk modulus also assumes), from the cell's pressure. The strain energy is roughly what that swelling would take off the solution energy, and hasn't been taken off. A route's highest saddle includes the making of any vacancy, and so is its activation energy in equilibrium, along its easiest direction. Routes and sites that aren't listed aren't compared, and may be lower.", "known_errors": "These solution energies haven't been checked against measurements. Interstitials' barriers in compounds haven't been checked against measurements. In compounds, activation energies were on average 51% off the measured ones, and 9 of 10 were too high. That misses our mark for the values. In tests, a final mesh 1.6 times as dense moved 9 solution energies by 0.03 eV on average (0.9% of their size, and 0.06 eV at most). Cells of twice the size moved 15 solution energies by 0.05 eV on average (1.4% of their size, and 0.19 eV at most). VASP in our DFT code's place moved 9 solution energies by 0.01 eV on average (0.3% of their size, and 0.03 eV at most).", "host": {"name": "TiSi", "structure": "FeB type", "space_group": "Pnma (62)", "r²SCAN lattice constants, Å": [6.507, 3.631, 4.99], "r²SCAN bulk modulus, GPa": 155, "supercell": "96 sites, at least 11.91 Å from their images", "formation energy, eV per atom": {"r²SCAN": -0.81, "PBEsol": -0.85, "RPBE": -0.74, "optB86b-vdW": -0.77}, "r²SCAN mean Bader charges, e": {"Ti": 1.26, "Si": -1.26}, "r²SCAN chemical potentials, in eV from the pure elements'": {"Ti-rich": {"Ti": 0.0, "Si": -1.61}, "Si-rich": {"Ti": -1.61, "Si": 0.0}}}, "sites": {"on the Ti site": {"solution energy, eV": {"against pure Ti": {"r²SCAN": 5.39, "PBEsol": 4.9, "RPBE": 4.78, "optB86b-vdW": 4.92}, "Ti-rich": {"r²SCAN": 5.39, "PBEsol": 4.9, "RPBE": 4.78, "optB86b-vdW": 4.92}, "Si-rich": {"r²SCAN": 3.78, "PBEsol": 3.19, "RPBE": 3.3, "optB86b-vdW": 3.38}}, "agreement": "r²SCAN, PBEsol, RPBE and optB86b-vdW put its value against pure Ti from 4.78 to 5.39 eV, a spread of 11% of r²SCAN's value.", "in r²SCAN": {"guest's nearest atoms' distances, Å": {"Si": [2.5, 2.69, 2.7, 2.8, 2.81, 2.92, 3.01], "Ti": [2.92, 2.94, 3.06, 3.08]}, "guest's Bader charge, e": -0.05, "guest's Bader volume, Å³": 20.3, "guest's moment, μB": 0.0, "relaxation volume, Å³": 12.9, "those distances in the perfect crystal, Å": {"Si": [2.56, 2.57, 2.57, 2.57, 2.57, 2.72, 2.76], "Ti": [3.19, 3.19, 3.23, 3.23, 3.23, 3.23]}, "guest's distance from the site, Å": 0.37, "largest move of a host atom, Å": 0.29, "strain energy of the fixed cell, eV": 0.06, "atoms around the guest (x y z from it, Å)": "Si -0.73 0.02 -2.39; Si -1.26 -1.86 1.48; Si -1.25 1.89 1.48; Si 2.09 -1.82 0.39; Si 2.09 1.85 0.39; Si 2.71 0.02 -1.08; Ti -2.08 -1.80 -1.00; Ti -2.07 1.82 -1.00; Si -0.69 0.02 2.93; Ti 1.18 -1.78 -2.19; Ti 1.18 1.81 -2.19; Ti -3.07 0.02 1.53"}}, "on the Si site": {"solution energy, eV": {"against pure Si": {"r²SCAN": 1.96, "PBEsol": 1.92, "RPBE": 1.95, "optB86b-vdW": 1.88}, "Ti-rich": {"r²SCAN": 0.35, "PBEsol": 0.21, "RPBE": 0.47, "optB86b-vdW": 0.33}, "Si-rich": {"r²SCAN": 1.96, "PBEsol": 1.92, "RPBE": 1.95, "optB86b-vdW": 1.88}}, "agreement": "r²SCAN, PBEsol, RPBE and optB86b-vdW put its value against pure Si from 1.88 to 1.96 eV, a spread of 4% of r²SCAN's value.", "in r²SCAN": {"guest's nearest atoms' distances, Å": {"Si": [2.59, 2.59, 3.36], "Ti": [2.62, 2.67, 2.67, 2.67, 2.67, 2.83, 2.87]}, "guest's Bader charge, e": -1.16, "guest's Bader volume, Å³": 23.6, "guest's moment, μB": 0.0, "relaxation volume, Å³": 10.5, "those distances in the perfect crystal, Å": {"Si": [2.39, 2.39], "Ti": [2.56, 2.57, 2.57, 2.57, 2.57, 2.72, 2.76]}, "guest's distance from the site, Å": 0.12, "largest move of a host atom, Å": 0.18, "strain energy of the fixed cell, eV": 0.04, "atoms around the guest (x y z from it, Å)": "Si -0.67 -1.89 1.63; Si -0.67 1.89 1.63; Ti 0.89 0.00 -2.47; Ti 1.85 1.91 0.20; Ti 1.85 -1.91 0.20; Ti -1.54 1.91 -1.06; Ti -1.54 -1.91 -1.06; Ti 0.80 0.00 2.71; Ti -2.47 0.00 1.47; Si 3.22 0.00 -0.96; Si -3.31 0.00 -0.95"}}, "added, as an interstitial": {"solution energy, eV": {"r²SCAN": 5.94, "PBEsol": 5.54, "RPBE": 5.59, "optB86b-vdW": 5.62}, "agreement": "r²SCAN, PBEsol, RPBE and optB86b-vdW put it from 5.54 to 5.94 eV, a spread of 7% of r²SCAN's value.", "in r²SCAN": {"form": "The guest is on a site of Si, 0.14 Å from its centre. An atom of Si (3.3 Å from the guest) lies off the sites, 2.32 Å from an atom of Ti.", "guest's nearest atoms' distances, Å": {"Si": [2.6, 2.63, 3.31, 3.35], "Ti": [2.63, 2.65, 2.67, 2.67, 2.72, 2.81, 2.91]}, "guest's Bader charge, e": -1.13, "guest's Bader volume, Å³": 23.4, "guest's moment, μB": 0.0, "relaxation volume, Å³": 28.2, "atoms around the guest (x y z from it, Å)": "Si 0.62 -1.93 1.64; Si 0.67 1.95 1.63; Ti -0.86 0.04 -2.49; Ti -1.83 -1.90 0.20; Ti 1.57 -1.88 -1.06; Ti -1.81 1.95 0.20; Ti 1.28 2.04 -1.26; Ti -0.75 0.03 2.71; Ti 2.46 -0.26 1.53; Si -3.17 0.03 -0.97; Si 2.76 1.83 0.52; Si 3.33 0.03 -0.98", "strain energy of the fixed cell, eV": 0.27}}}, "compared": {"Ti-rich": {"lowest of these sites": {"r²SCAN": "Si site", "PBEsol": "Si site", "RPBE": "Si site", "optB86b-vdW": "Si site"}, "each route's highest saddle over the guest on its lowest site, eV": {"as an interstitial": {"r²SCAN": 7.86, "PBEsol": 7.46, "RPBE": 7.14, "optB86b-vdW": 7.35}, "by Si vacancies": {"r²SCAN": 4.06, "PBEsol": 4.24, "RPBE": 3.66, "optB86b-vdW": 4.04}}, "lowest of these routes": {"r²SCAN": "by Si vacancies", "PBEsol": "by Si vacancies", "RPBE": "by Si vacancies", "optB86b-vdW": "by Si vacancies"}}, "Si-rich": {"lowest of these sites": {"r²SCAN": "Si site", "PBEsol": "Si site", "RPBE": "Si site", "optB86b-vdW": "Si site"}, "each route's highest saddle over the guest on its lowest site, eV": {"as an interstitial": {"r²SCAN": 6.25, "PBEsol": 5.75, "RPBE": 5.66, "optB86b-vdW": 5.8}, "by Si vacancies": {"r²SCAN": 5.67, "PBEsol": 5.95, "RPBE": 5.14, "optB86b-vdW": 5.59}}, "lowest of these routes": {"r²SCAN": "by Si vacancies", "PBEsol": "as an interstitial", "RPBE": "by Si vacancies", "optB86b-vdW": "by Si vacancies"}}}, "run_times": ["r²SCAN relaxation of the perfect supercell, in our DFT code (96 atoms): 67 s on 16 vCPUs (AMD EPYC).", "r²SCAN single points at the full cutoff, on the fine mesh with a search for lower electronic states, and on the coarse mesh, in our DFT code, 8 runs (96 to 97 atoms): 21 to 39 s each on one H100.", "single points in PBEsol, RPBE, optB86b-vdW, in our DFT code, 4 runs (96 to 97 atoms): 9 to 24 s each on one H100.", "relaxations of a reference crystal or molecule in each functional, in our DFT code, 8 runs (2 to 8 atoms): 5 to 56 s each on 8 vCPUs (AMD EPYC).", "a search for single sites' forms with the learned potential PET-MAD-S 1.6, which only proposes structures, 2 runs (96 atoms): 50 to 62 s each on 4 vCPUs (Intel Xeon).", "r²SCAN relaxations of one site, in our DFT code, 2 runs (96 atoms): 40 to 45 s each on 8 vCPUs (AMD EPYC 9755).", "a search for forms and paths with the learned potential PET-MAD-S 1.6, which only proposes structures, 2 runs (97 atoms): 1,853 to 2,119 s each on 8 vCPUs (AMD EPYC, Intel Xeon).", "a stretch of the search for the lowest path, which is many r²SCAN relaxations and elastic bands, in our DFT code (97 atoms): 310 s on one H100."]}